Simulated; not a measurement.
{"formula": "MnWO4", "space_group": "P2/c", "property": "the elastic constants, and the bulk, shear and Young's moduli", "method": {"name": "small strains, starting from the crystal as relaxed in MS2", "program": "VASP 6.6.1", "run_in": "MS2", "as_run": ["VASP strained the relaxed crystal, in MS2."], "in_general": "The cell is strained slightly along each independent direction, its atoms are relaxed, and the elastic constants are read from the stresses, in the ground state's own method and magnetic order. The moduli are Hill's means for a dense polycrystal at 0 K. They say how a perfect crystal gives at first, and nothing of when it yields or breaks. Our DFT code, VASP or ABINIT gives the forces and stresses, and our own scripts fit the constants to them. Outside our DFT code they also relax the atoms, and they correct VASP's stress for its cutoff."}, "notes": ["VASP strained the relaxed crystal, in MS2."], "values": {"bulk_modulus_in_GPa": 137, "shear_modulus_in_GPa": 57, "Young's_modulus_in_GPa": 151}, "structure": {"cell": {"a": 4.765, "b": 5.735, "c": 4.978, "beta": 91.22}, "sites": [["Mn", "2e", 0, 0.1786, 0.25], ["W", "2f", 0.5, 0.6783, 0.25], ["O", "4g", 0.2445, 0.1252, 0.6022], ["O", "4g", 0.2862, 0.3954, 0.0601]], "relaxed_in": "MS2", "starting_structure": "a measured one from the Crystallography Open Database"}, "notes_on_the_results": {"notes": ["Elastic constants in GPa (atoms relaxed under strains of about 1%, x along a and y in the plane of a and b): C₁₁ = 199, C₁₂ = 92.9, C₁₃ = 106, C₂₂ = 188, C₂₃ = 97.1, C₃₃ = 270, C₄₄ = 67.4, C₅₅ = 70.2, C₆₆ = 41.1, C₁₅ = 7.5, C₂₅ = −6.8, C₃₅ = 16.4, C₄₆ = −12.2.", "A polycrystal, by Hill's mean: bulk modulus 137 GPa, shear modulus 57.3 GPa, Young's modulus 151 GPa, Poisson's ratio 0.32."]}, "run_times": {"this_calculation": ["The learned potential PET-OMat, finite-difference Hessian to precondition DFT's relaxation, 9 runs (24 atoms): 9 to 13 s each on 4 vCPUs (AMD EPYC), summing to 1.8 min.", "VASP, MS2 relaxation in a fixed cell for the elastic constants, 9 runs (24 atoms, 72 k-points, spin-polarised): from 18 min (4 steps) to 53 min (6 steps) on 32 vCPUs, summing to 4.5 h.", "Together these used 143 vCPU-hours."]}}